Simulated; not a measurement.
{"formula": "LaCo2Ru", "space_group": "R3m", "property": "orbital make-up of the electronic states", "method": {"name": "r²SCAN, with Löwdin's projections of the states", "program": "our DFT code", "known_error": "In our tests on 61 crystals, our DFT code and VASP agreed within 0.05 eV on a centre and 1 point on a share nine times in ten, but another choice of orbitals often changes a share by 10 to 60% of itself, and typically moves a centre by 0.1 eV, or by 0.3 for an early metal's d and 0.7 for a metal's p."}, "notes": ["Our DFT code projects the states on free atoms' orbitals, made orthogonal by Löwdin's method, and our own script averages over energy, so counts and shares are approximate.", "A shell's centre is the mean energy of the middle 80% of its filled states, over all its element's atoms, and its marks are the means around their 10% and 90% points. Its count includes its share of the bonds, so a formally empty shell has one too.", "Energies are from the Fermi level, and states are counted down to −12 eV, or −17 for La 5d. A shell may have gaps between its marks, so its centre is a mean and needn't be a level. Weight in a distant band can pull a mark far out, and the centre too.", "Densities of states are of both spins, and are converged to about 5%, except beside narrow peaks and in dips. Those at the Fermi level are averaged over about 0.1 eV, so beside a steep edge they take in its tail.", "The rest of the states lies in shells that aren't named, such as most elements' outer s, or in no orbital, as between the atoms. Most metals' empty p shells aren't projected on, so their neighbours' counts and shares take in part of that weight.", "The d shell of La is wide enough to take in part of the neighbours' states, so its weight in the filled states and at the Fermi level can be too high.", "The f shell of La is empty in the free atom, so its count is mixed in from other states, and its weight in the filled states and at the Fermi level depends much on the projection.", "The remaining notes are on the crystal's structure and ground state.", "r²SCAN puts the magnetic metals Cr, Fe and Co too low in energy beside many of their compounds, so one that has been made can seem unstable, most of all where that element is among its competing phases.", "r²SCAN can give a metal moments that are too large, or that the real one lacks, and can choose the wrong order."], "caution": "The crystal's structure or ground state is in some doubt; see the notes after the results.", "structure": {"cell": {"a": 4.194, "c": 15.211}, "sites": [["La", "3a", 0, 0, 0], ["Co", "3a", 0, 0, 0.1854], ["Co", "3a", 0, 0, 0.5012], ["Ru", "3a", 0, 0, 0.8104]], "relaxed_in": "r²SCAN", "starting_structure": "a calculated one from the Alexandria database"}, "values": {"filled_shells": {"La 5d": {"electrons_per_atom": 2.1, "centre_eV": -2.36, "lower_mark_eV": -4.6, "upper_mark_eV": -0.8}, "La 4f": {"electrons_per_atom": 0.2, "centre_eV": -1.73, "lower_mark_eV": -3.7, "upper_mark_eV": -0.5}, "Co 3d": {"electrons_per_atom": 7.7, "centre_eV": -2.58, "lower_mark_eV": -4.4, "upper_mark_eV": -0.9}, "Ru 4d": {"electrons_per_atom": 7.4, "centre_eV": -2.52, "lower_mark_eV": -4.5, "upper_mark_eV": -0.8}}, "states_at_the_fermi_level_per_eV_per_atom": 0.57, "mean_states_per_eV_per_atom_in_ranges_from_the_fermi_level": {"−1.5 to 0 eV": 1.09, "−0.3 to 0 eV": 0.6, "0 to 0.3 eV": 0.75, "0 to 1.5 eV": 1.06}, "shares_at_the_fermi_level_percent": {"Co 3d": 50, "Ru 4d": 27, "La 5d": 9, "La 4f": 1, "the rest": 12}, "states_at_the_fermi_level_per_eV_per_atom_of_its_element": {"La 5d": 0.21, "La 4f": 0.033, "Co 3d": 0.57, "Ru 4d": 0.63}}, "ground_state": {"method": "r²SCAN", "program": "our DFT code", "energy_above_hull_meV_per_atom": 103, "magnetic_order": "antiferromagnetic"}, "notes_on_the_results": {"notes": ["Within 1.5 eV of the Fermi level the density of states, per eV and atom and averaged over about 0.1 eV, is highest (1.87) at +1.25 eV. Within 1.5 eV of the Fermi level it is lowest (0.52) at −0.05 eV.", "The remaining notes are on the crystal's structure and ground state.", "The ground state leaves out spin–orbit coupling, which is strong on Ru, and can change or remove the moments, and with them the order and any gap."]}, "run_times": {"this_property": ["Our DFT code, r²SCAN single point with density of states (8 atoms, 10×10×10 k-mesh, 18×18×18 k-mesh for the density of states, spin-polarised): 2.8 min on 16 vCPUs (Intel Xeon)."]}}